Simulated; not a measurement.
{"formula": "Ti6CrBi2", "space_group": "P-62m", "property": "electric field gradients and quadrupole couplings", "method": {"name": "r²SCAN", "program": "dft", "known_error": "In our tests on 74 crystals, none a known magnet or with a U, 83 quadrupole couplings lay typically 10% from the measured ones, but small ones can be far off, and in four salts with nearly degenerate d orbitals Fe's Mössbauer splittings were mostly 1.6 to 3 times too large."}, "notes": ["The gradients are for atoms at rest. Vzz is the tensor's principal value of largest size. A coupling is the size of eQVzz/h, for the isotope's tabulated quadrupole moment Q (Stone, IAEA, INDC(NDS)-0833, 2021, and for Bi arXiv:2503.19488). A site's number counts its element's sites in the structure's order. The gradients are calculated with harder PAW data than usual, which can change the gradients at elements other than Bi by about a tenth.", "Spin–orbit coupling is left out, which can move the gradients at and beside Bi. In our tests it moved some heavy elements' by next to nothing, and Bi's in Bi₂Se₃ by over half.", "The remaining notes are on the crystal's structure and ground state.", "r²SCAN puts the magnetic metals Cr, Fe and Co too low in energy beside many of their compounds, so one that has been made can seem unstable, most of all where that element is among its competing phases.", "A non-collinear magnetic order, of which none was calculated, may be lower.", "r²SCAN can give a metal moments that are too large, or that the real one lacks, and can choose the wrong order."], "caution": "Some of these results are doubtful; see the notes after them.", "structure": {"cell": {"a": 7.493, "c": 3.481}, "sites": [["Ti", "3f", 0.3684, 0, 0], ["Ti", "3g", 0.7605, 0, 0.5], ["Cr", "1a", 0, 0, 0], ["Bi", "2d", "1/3", "2/3", 0.5]], "relaxed_in": "r²SCAN", "starting_structure": "a calculated one from the Open Quantum Materials Database"}, "values": {"sites": {"Ti1": {"Vzz_1e21_V_per_m2": -3.4, "asymmetry": 0.63, "isotope": "49Ti", "quadrupole_coupling_size_MHz": 20.3, "highest_NQR_line_MHz": 4.17}, "Ti2": {"Vzz_1e21_V_per_m2": -1.79, "asymmetry": 0.31, "isotope": "49Ti", "quadrupole_coupling_size_MHz": 10.7, "highest_NQR_line_MHz": 2.26}, "Cr": {"Vzz_1e21_V_per_m2": 7.5, "asymmetry": 0.02, "isotope": "53Cr", "quadrupole_coupling_size_MHz": 27.2, "highest_NQR_line_MHz": 13.6}, "Bi": {"Vzz_1e21_V_per_m2": 18.1, "asymmetry": 0.16, "Vzz_axis": "along c", "isotope": "209Bi", "quadrupole_coupling_size_MHz": 185, "highest_NQR_line_MHz": 30.7}}}, "ground_state": {"method": "r²SCAN", "program": "dft", "energy_above_hull_meV_per_atom": 77, "magnetic_order": "antiferromagnetic"}, "notes_on_the_results": {"notes": ["By Löwdin's projections, Bi's p orbital along the axis of Vzz holds 1.23 electrons, and the two across it 1.34 each on average. These counts move charge from anions to cations, so they compare only between sites with like neighbours, and to about 0.03 electron. In our tests an imbalance of under 0.2 electron followed the gradient poorly.", "At Ti1, Ti2 and Cr, a coarser mesh of k-points may change the gradient by up to a quarter, or by 0.04 × 10²¹ V/m² where it is small.", "The gradients are those of the magnetic state, whose order, uneven filling of the orbitals or slight distortion can give a site a gradient or an asymmetry that the structure's symmetry forbids. Where it makes a site's atoms differ, the largest is given. Vzz runs from −3.40 to −3.18 at Ti1 and from −1.79 to −1.60 at Ti2. An NQR line leaves out the hyperfine field of that order, which would split it.", "The remaining notes are on the crystal's structure and ground state.", "In its magnetic order, a distortion strains the crystal by up to 0.4% and shifts atoms by up to 0.03 Å, which is averaged out in the structure that is given."]}, "run_times": {"this_property": ["r²SCAN single point with electric field gradients, 2 runs (18 atoms, spin-polarised, 800 eV cutoff): 2.8 min (245 k-points) and 6.5 min (600 k-points) on 16 vCPUs (AMD EPYC).", "r²SCAN single point (18 atoms, 245 k-points, spin-polarised): 1.7 min on 16 vCPUs (AMD EPYC).", "Together these used 2.9 vCPU-hours."]}}